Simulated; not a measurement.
{"reaction": "Ag(OH) → Ag + OH", "what": "Loss of OH from hydroxosilver as a radical, in the gas", "ligands": {"OH": "hydroxo"}, "about": "Each species is calculated as one uncharged molecule in vacuum, in its lowest form found, whatever its form in a real solid, liquid or vapour. Molecules are chosen to fill series, and some have never been made.", "series": ["Loss of OH from M(OH) as a radical, in the gas", "Loss of X from AgX as a radical, in the gas"], "method": {"program": "The DFT code, in Gaussian basis sets, with all electrons and scalar relativity (X2C).", "structures": "Shapes, conformers and spins were searched with the learned potential OrbMol-v2. The lowest few of each spin were then relaxed in PBE0-D3(BJ), which also gave the harmonic vibrations. That used x2c-TZVPPall on C and H, and the energies' basis on other atoms.", "energies": "Single points on those structures, each with a search for lower electronic states, in x2c-TZVPPall (quadruple zeta from K on) with added diffuse functions, and with no counterpoise correction. Open shells are unrestricted, and so is a singlet where that lowers it. Each species has the spin that is lowest in ωB97M-V, which is the main method. ωB97M(2) is a double hybrid. Its second-order term can fail badly for a partly filled d shell, above all in the first row.", "CCSD(T)": "On restricted Hartree–Fock orbitals, in x2c-TZVPPall, plus MP2's change on going to x2c-QZVPPall with added diffuse functions. Hf to Hg instead have cc-pwCVTZ-PP and cc-pwCVQZ-PP, with core potentials. The valence is correlated, with any shells just under it, and the rest is frozen. It isn't extrapolated to a complete basis.", "thermal_terms": "An ideal gas at 1 bar, of rigid rotors with PBE0-D3(BJ)'s unscaled harmonic vibrations. The entropy of modes under about 100 cm⁻¹ is damped by Grimme's formula. Only one conformer counts, so entropies and free energies of floppy molecules are rough. All the methods share these terms, and the spin–orbit shift.", "charges_and_bond_orders": "Intrinsic charges and spin populations come from the DFT code's own form of intrinsic atomic orbitals, and bond orders are Wiberg–Mayer indices in similar orbitals.", "spin_orbit_coupling": "Its shift is that of self-consistent two-component PBE0, in a triple-zeta basis with spin–orbit core potentials on heavy atoms. A light degenerate radical has its first-order lowering instead, and a free F, Cl or Br atom has its hydride's shift plus that lowering (an atom's from the DFT code's built-in PBE atom)."}, "check_against_measurements": "This reaction counts as unchecked, as the check had too few cases like it. On 30 measured transition metals' bond enthalpies (nearly all to F, Cl or methyl, and none of them to Zr or Hf), ωB97M-V is off by a mean of 18 kJ/mol (4.8%), and passes the marks that were set beforehand.", "check_of_the_search": "Of 139 random reactions that were searched again, with 2.5 times the effort and other random starts, 0 of 263 species and 2 of 32 saddles came out over 4 kJ/mol lower. The largest fall in a barrier was 41 kJ/mol (13%). The reaction enthalpies moved by a mean of 0.1 kJ/mol (0.04%). That leaves out 1 whose repeat hadn't ended.", "products_less_reactants": {"enthalpy_at_298_K_kJ_per_mol": {"ωB97M-V": 243.2, "PBE0-D3(BJ)": 218.0, "r²SCAN-D4": 230.6, "ωB97M(2)": 238.2, "CCSD(T)": 234.1}, "agreement": "The 5 values agree on its sign. They span 25 kJ/mol, or 10% of ωB97M-V's.", "its_parts_kJ_per_mol": {"ωB97M-V electronic energy": 247.3, "spin–orbit shift": -0.4, "PBE0-D3(BJ) zero-point energy": -8.4, "heating to 298 K": 4.7}, "PBE0-D3(BJ)_entropy_at_298_K_J_per_mol_K": 102, "ωB97M-V_Gibbs_energy_at_1_bar_kJ_per_mol": {"298 K": 213, "500 K": 192, "700 K": 170}, "D3(BJ)_dispersion's_part_of_PBE0's_value_kJ_per_mol": 2.1}, "the_broken_bond_in_PBE0-D3(BJ)": {"ligand": "OH", "distances_Å": {"Ag–O": 2.013}, "bond_order": 0.71, "relaxed_force_constant_N_per_m": 216, "ligand's_intrinsic_charge_e": -0.61, "ligand's_Bader_charge_e": -0.56, "electronic_energy_to_part_the_unrelaxed_fragments_kJ_per_mol": 222, "their_relaxation_afterwards_kJ_per_mol": {"the rest": 0, "the ligand": 0}}, "ceilings_on_the_rate": {"method": "A rough ceiling, as no path was searched: the equilibrium constant, times the rate at which the two products would rejoin if every collision of hard spheres 5 Å across did so, and at most kT/h. A barrier to rejoining, a change of spin or the need to line up makes the real rate lower, perhaps by powers of ten. It's the forward rate alone, in the high-pressure limit, so a small molecule at a reactor's pressure can be far slower, and a surface far faster. The rates aren't checked against measurements, and an error of 10 kJ/mol changes one 8-fold at 300 °C. The methods share their entropies, whose error can be tenfold too, and isn't in the spread.", "200 °C": {"log10_of_the_rate_per_s": {"ωB97M-V": -11.5, "PBE0-D3(BJ)": -8.7, "r²SCAN-D4": -10.1, "ωB97M(2)": -10.9, "CCSD(T)": -10.5}, "spread_across_methods_in_powers_of_ten": 2.8, "in_ωB97M-V": {"set_by": "the products' parting", "ΔH_kJ_per_mol": 244, "log10_of_the_prefactor_of_exp(−ΔH/RT)_per_s": 15.5}}, "300 °C": {"log10_of_the_rate_per_s": {"ωB97M-V": -6.8, "PBE0-D3(BJ)": -4.5, "r²SCAN-D4": -5.7, "ωB97M(2)": -6.4, "CCSD(T)": -6.0}, "spread_across_methods_in_powers_of_ten": 2.3, "in_ωB97M-V": {"set_by": "the products' parting", "ΔH_kJ_per_mol": 245, "log10_of_the_prefactor_of_exp(−ΔH/RT)_per_s": 15.5}}, "400 °C": {"log10_of_the_rate_per_s": {"ωB97M-V": -3.5, "PBE0-D3(BJ)": -1.6, "r²SCAN-D4": -2.5, "ωB97M(2)": -3.1, "CCSD(T)": -2.8}, "spread_across_methods_in_powers_of_ten": 2.0, "in_ωB97M-V": {"set_by": "the products' parting", "ΔH_kJ_per_mol": 245, "log10_of_the_prefactor_of_exp(−ΔH/RT)_per_s": 15.5}}}, "species": [{"species": "Ag(OH)", "name": "hydroxosilver", "formula": "HAgO", "spin": "singlet", "spins_tried": ["singlet", "triplet"], "starts_relaxed": {"by the learned potential": 14, "by DFT, until clearly higher": 6}, "in_PBE0-D3(BJ)": {"bonds_to_the_centre": [{"ligand": "OH", "count": 1, "distances_Å": {"Ag–O": 2.013}, "bond_order": 0.71, "relaxed_force_constant_N_per_m": 216, "ligand's_intrinsic_charge_e": -0.61}], "centre's_charge_e": {"intrinsic": 0.61, "Bader": 0.56}, "dipole_moment_D": 4.46, "highest_filled_level_eV": -6.87, "orbital_gap_eV": 4.12, "zero_point_energy_kJ_per_mol": 30.9, "entropy_at_298_K_J_per_mol_K": 254, "strongest_harmonic_infrared_bands_[cm⁻¹,km/mol]": [[507, 38], [779, 59], [3886, 35]], "atoms_Å": "Ag 0.000 0.000 0.000; O -0.046 -1.479 1.364; H -0.371 -1.119 2.192"}}, {"species": "Ag", "name": "silver atom", "formula": "Ag", "spin": "doublet", "⟨S²⟩_in_ωB97M-V": 0.75, "in_PBE0-D3(BJ)": {"centre's_intrinsic_spin_population": 1.0, "dipole_moment_D": 0.0, "highest_filled_level_eV": -5.29, "orbital_gap_eV": 2.48, "zero_point_energy_kJ_per_mol": 0.0, "entropy_at_298_K_J_per_mol_K": 173, "atoms_Å": "Ag 0.000 0.000 0.000"}}, {"species": "OH", "name": "hydroxyl radical", "formula": "HO", "smiles": "[OH]", "spin": "doublet", "⟨S²⟩_in_ωB97M-V": 0.753}], "run_times": ["search over shapes, conformers and spins, with the learned potential OrbMol-v2, 2 runs (2 to 3 atoms): 14 to 16 s each on 4 vCPUs (AMD EPYC, Intel Xeon).", "PBE0-D3(BJ) relaxations and vibrations, in the DFT code, 3 runs (1 to 3 atoms): 5 to 192 s each on 4 vCPUs (AMD EPYC).", "single points in four functionals, with PBE0's charges and bond orders, in the DFT code, 3 runs (1 to 3 atoms): 8 to 63 s each on 4 vCPUs (AMD EPYC).", "PBE0 single points without and with spin–orbit coupling, in the DFT code, 3 runs (1 to 3 atoms): 4 to 7 s each on 4 vCPUs (AMD EPYC).", "CCSD(T) in a triple-zeta basis, and MP2 in a quadruple-zeta one, in the DFT code, 3 runs (1 to 3 atoms): 3 to 9 s each on 4 vCPUs (AMD EPYC).", "PBE0-D3(BJ) single points of the two unrelaxed fragments, in the DFT code (1 atoms): 5 s on 4 vCPUs (AMD EPYC)."]}